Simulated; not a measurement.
{"formula": "C17H17NO", "space_group": "P2_1", "property": "orbital make-up of the electronic states", "method": {"name": "r²SCAN+rVV10, with Löwdin's projections of the states", "program": "our DFT code", "known_error": "In our tests on 61 crystals, our DFT code and VASP agreed within 0.05 eV on a centre and 1 point on a share nine times in ten, but another choice of orbitals often changes a share by 10 to 60% of itself, and typically moves a centre by 0.1 eV, or by 0.3 for an early metal's d and 0.7 for a metal's p."}, "notes": ["Our DFT code projects the states on free atoms' orbitals, made orthogonal by Löwdin's method, and our own script averages over energy, so counts and shares are approximate.", "A shell's centre is the mean energy of the middle 80% of its filled states, over all its element's atoms, and its marks are the means around their 10% and 90% points. Its count includes its share of the bonds, so a formally empty shell has one too.", "What a shell has below the lowest energy that is counted, as in the 2s bands of N, O and F, is left out, so its count can be short.", "Energies are from the valence-band top, and states are counted down to −12 eV. A shell may have gaps between its marks, so its centre is a mean and needn't be a level. Weight in a distant band can pull a mark far out, and the centre too.", "The shares of the highest filled and the lowest empty state are means over any states that are degenerate with them. Those within 0.3 eV can differ, since a flatter band nearby can outweigh that state.", "The rest of the states lies in shells that aren't named, such as most elements' outer s, or in no orbital, as between the atoms.", "The remaining notes are on the crystal's structure and ground state.", "In a crystal of molecules, the gap in r²SCAN+rVV10 was typically 35 to 45% narrower than by G₀W₀ in our tests."], "structure": {"cell": {"a": 7.26, "b": 4.755, "c": 18.765, "beta": 90.58}, "sites": [["C", "2a", -0.0091, 0, 0.1811], ["C", "2a", 0.0203, 0.1675, 0.9173], ["C", "2a", 0.0484, 0.2328, 0.3589], ["C", "2a", 0.103, 0.6377, 0.7567], ["C", "2a", 0.1019, 0.3005, 0.8585], ["C", "2a", 0.1195, 0.1026, 0.4245], ["C", "2a", 0.1552, 0.7367, 0.0632], ["C", "2a", 0.173, 0.0775, 0.1615], ["C", "2a", 0.2183, 0.2506, 0.4727], ["C", "2a", 0.2547, 0.9451, 0.1011], ["C", "2a", 0.2745, 0.2865, 0.1984], ["C", "2a", 0.2901, 0.1362, 0.538], ["C", "2a", 0.3972, 0.2831, 0.5835], ["C", "2a", 0.4332, 0.0272, 0.0801], ["C", "2a", 0.4471, 0.3626, 0.1762], ["C", "2a", 0.4736, 0.173, 0.6516], ["C", "2a", 0.4727, 0.7329, 0.8833], ["H", "2a", -0.0186, 0.8415, 0.3226], ["H", "2a", 0.0908, 0.8665, 0.7593], ["H", "2a", 0.0955, 0.0094, 0.9472], ["H", "2a", 0.0906, 0.8809, 0.4324], ["H", "2a", 0.2199, 0.6307, 0.0187], ["H", "2a", 0.2499, 0.586, 0.7593], ["H", "2a", 0.2422, 0.2475, 0.8444], ["H", "2a", 0.2143, 0.3931, 0.2437], ["H", "2a", 0.2468, 0.4709, 0.4616], ["H", "2a", 0.2534, 0.92, 0.5508], ["H", "2a", 0.3356, 0.7939, 0.8997], ["H", "2a", 0.3755, 0.6632, 0.3494], ["H", "2a", 0.4333, 0.4982, 0.5695], ["H", "2a", 0.421, -0.0372, 0.6634], ["H", "2a", 0.4396, 0.3137, 0.6958], ["H", "2a", 0.4944, 0.9236, 0.0344], ["H", "2a", 0.479, 1.0269, 0.7956], ["O", "2a", 0.0578, 0.4902, 0.3474], ["N", "2a", -0.0277, 0.0513, 0.3117]], "relaxed_in": "r²SCAN+rVV10", "starting_structure": "a measured one from the Crystallography Open Database"}, "values": {"filled_shells": {"C 2p": {"electrons_per_atom": 2.8, "centre_eV": -4.67, "lower_mark_eV": -8.9, "upper_mark_eV": -1.0}, "H 1s": {"electrons_per_atom": 0.7, "centre_eV": -5.54, "lower_mark_eV": -9.5, "upper_mark_eV": -3.0}, "O 2p": {"electrons_per_atom": 4.7, "centre_eV": -2.83, "lower_mark_eV": -6.7, "upper_mark_eV": -0.8}, "N 2p": {"electrons_per_atom": 3.6, "centre_eV": -5.06, "lower_mark_eV": -9.5, "upper_mark_eV": -0.7}}, "shares_within_0.3_eV_of_the_valence_band_top_percent": {"C 2p": 87, "N 2p": 6, "O 2p": 3, "H 1s": 3, "the rest": 1}, "shares_within_0.3_eV_of_the_conduction_band_bottom_percent": {"C 2p": 85, "N 2p": 4, "O 2p": 4, "H 1s": 3, "the rest": 4}, "shares_of_the_highest_filled_state_percent": {"C 2p": 90, "N 2p": 5, "O 2p": 2, "H 1s": 2, "the rest": 1}, "shares_of_the_lowest_empty_state_percent": {"C 2p": 82, "O 2p": 7, "N 2p": 4, "H 1s": 4, "the rest": 3}}, "ground_state": {"method": "r²SCAN+rVV10", "program": "our DFT code", "energy_above_hull_meV_per_atom": 154, "magnetic_order": "none"}, "notes_on_the_results": {"notes": ["The remaining notes are on the crystal's structure and ground state.", "Its volume ends 7% smaller than in the measured structure from which it began. The calculation leaves out thermal and zero-point expansion."]}, "run_times": {"this_property": ["Our DFT code, r²SCAN+rVV10 single point with density of states (72 atoms, 72 k-points, 288-point k-mesh for the density of states): 2.5 min on 16 vCPUs (AMD EPYC)."]}}